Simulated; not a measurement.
{"formula": "KZnF3", "space_group": "Pm-3m", "property": "the electronic and static permittivities, Born charges and optical vibrations at Γ", "method": {"name": "the dielectric response, starting from the crystal as relaxed in HSEsol", "program": "our DFT code", "run_in": "HSEsol", "as_run": ["Our DFT code calculated the response to a field and the vibrations at Γ by perturbation theory in HSEsol, for the relaxed crystal."], "by_quantity": ["birefringence: HSEsol, of the electrons alone, at long wavelengths; in size", "refractive index: HSEsol, of the electrons alone, at long wavelengths"], "in_general": "Perturbation theory gives the electronic permittivity and, except in most magnets, the Born charges. Where it can't take the ground state's functional, another stands in. Harmonic vibrations give the ions' part. Against measurements, r²SCAN's electronic permittivity was typically 5% off (HSE06's 2%), at worst 31% high or 66% low, and the top frequency 3%. Across 120 crystals, r²SCAN's static permittivity was typically 4% off below 20, and 21% above. Our DFT code gives the electrons' response and force constants. A repeat uses VASP. Our own scripts take slopes where runs give only forces or Berry phases, impose symmetry and sum rules, find the modes, and apply Gonze and Lee's formulas."}, "notes": ["Our DFT code calculated the response to a field and the vibrations at Γ by perturbation theory in HSEsol, for the relaxed crystal."], "values": {"electronic_permittivity": 2.22, "static_permittivity": 9.0, "refractive_index": 1.489, "birefringence": 0, "lowest_optical_vibration_at_Γ_in_cm⁻¹": 125, "highest_vibration_at_Γ_without_the_longitudinal_shift_in_cm⁻¹": 431, "highest_vibration_at_Γ_with_the_longitudinal_shift_in_cm⁻¹": 505}, "structure": {"cell": {"a": 4.022}, "sites": [["K", "1a", 0, 0, 0], ["Zn", "1b", 0.5, 0.5, 0.5], ["F", "3c", 0, 0.5, 0.5]], "relaxed_in": "HSEsol", "starting_structure": "a measured one from the Crystallography Open Database"}, "notes_on_the_results": {"notes": ["Electronic permittivity ε∞, with the ions held: 2.22. Well below the gap and above the vibrations, the mean gives a refractive index of 1.489.", "Born charges in e, as means over directions: K +1.20, Zn +2.30, F −1.17 (principal values −1.68, −0.91 and −0.91).", "Static permittivity, with the ions free and the cell held: 8.98. Of the 6.76 that the ions add to the mean, 3.21 comes from the vibration at 192 cm⁻¹ (kinetic energy 59% F and 40% Zn), 3.00 from that at 125 cm⁻¹ (75% K and 15% F) and 0.55 from that at 431 cm⁻¹ (91% F). The polar vibrations' mean frequency, weighted by what each adds and taken over inverse squares, is 155 cm⁻¹.", "Optical vibrations at Γ, without the longitudinal shift, in cm⁻¹: 125* (×3), 156 (×3), 192* (×3), 431* (×3). Those marked * are infrared-active. The lowest one's kinetic energy is 75% K and 15% F, and the highest one's 91% F. With the field that a long polar wave brings, the highest frequency in any direction is 505 cm⁻¹, and that vibration's kinetic energy is 80% F and 18% Zn."]}, "run_times": {"this_calculation": ["Our DFT code, HSEsol DFPT Γ-point phonons with their ground state (5 atoms, 128 k-points): 66 s on 16 vCPUs (Intel Xeon).", "Our DFT code, HSEsol single point (5 atoms, 54 k-points): 3 s on 16 vCPUs (AMD EPYC).", "Our DFT code, HSEsol DFPT permittivity and Born charges with their ground state (5 atoms, 54 k-points, 96-point k-mesh for the field's response in a reduced basis, 360-point k-mesh for the sum of the electric susceptibility, 3×3×3 k-mesh for the exact exchange in that response): 54 s on 16 vCPUs (AMD EPYC).", "Together these used 33 vCPU-minutes."]}}